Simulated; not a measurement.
{"formula": "Y5Rh2In4", "space_group": "Pbam", "property": "surface energy and work function", "of": {"face": "(1 1 0)", "terminations": ["2 In, with Rh at 0.46 Å beneath it as cut", "In, with Y at 0.41 Å beneath it as cut"]}, "method": {"name": "r²SCAN on a slab", "program": "dft", "known_error": "In our r²SCAN tests, work functions were 0.2 eV too low on average and up to 0.7 (37 faces of 16 crystals), and five elements' mean surface energies within 21% of measurement; compounds' are untested."}, "notes": ["The surface stress is rough: in our test on one face of a metal, it went from 0.8 to 1.9 N/m with the mesh and the thickness.", "The cut breaks 19.4 Y–In (3.22 to 3.37 Å), 5.6 Y–Rh (2.89 to 2.98 Å), 4.2 In–In (3.27 Å), 4.2 Y–Y (3.47 to 3.63 Å) and 2.8 Rh–In (2.90 to 3.38 Å) bonds per nm², for the two new faces together.", "The slab's two sides differ, so its energy and stress are their means, and any pair of numbers is in the order of the terminations.", "The slab is bare and stoichiometric. A learned potential (PET-OMat) chose its cut and starting positions, from which r²SCAN relaxed it, with its middle held. A reconstruction may have been missed, and no other thickness was tried."], "structure": {"cell": {"a": 8.023, "b": 18.176, "c": 3.626}, "sites": [["Y", "2a", 0, 0, 0], ["Y", "4g", 0.1157, 0.4124, 0], ["Y", "4g", 0.245, 0.2211, 0], ["Rh", "4h", 0.0196, 0.3052, 0.5], ["In", "4h", 0.0713, 0.8494, 0.5], ["In", "4h", 0.2082, 0.5691, 0.5]], "relaxed_in": "r²SCAN", "starting_structure": "a calculated one from the Materials Cloud three-dimensional crystals database, as copied in the data set Massive Atomic Diversity", "slab": {"atoms": 44, "thickness_A": 14.7, "surface_cell": {"a": 3.63, "b": 19.87, "gamma": 90.0}}}, "values": {"mean_surface_energy_J_per_m2": 1.22, "work_function_eV": [3.93, 3.27], "mean_tensile_surface_stress_averaged_over_directions_N_per_m": 0.7, "outer_atoms_move_out_from_slab_middle_A": [{"In": {"least": -0.15, "greatest": -0.01}}, {"In": -0.15}]}, "ground_state": {"method": "r²SCAN", "program": "dft", "energy_above_hull_meV_per_atom": 0, "magnetic_order": "none"}, "notes_on_the_results": {"notes": ["Another cut of this face gives 1.2 J/m², as the mean of its two sides."]}, "run_times": {"this_property": ["The learned potential PET-OMat, first guess at the structure, which DFT may not use (22 atoms): 7 s on 4 vCPUs (AMD EPYC).", "The learned potential PET-OMat, screening and relaxations of candidate slabs, 3 runs (at most 112 atoms): from 73 s (1 face) to 2.7 min (14 faces) on 16 vCPUs, summing to 6.1 min.", "r²SCAN relaxation in a fixed cell, 7 runs (cell with vacuum): from 51 s (22 atoms, 50 k-points, 5 steps) to 2.8 min (88 atoms, 10 k-points, 5 steps) on 16 vCPUs, summing to 12 min.", "r²SCAN single point, 12 runs: from 32 s (22 atoms, 405 k-points) to 2.8 min (88 atoms, 24 k-points, cell with vacuum) on 16 vCPUs, summing to 14 min.", "Together these used 8.8 vCPU-hours.", "These runs were for 7 cuts of its faces together."]}}